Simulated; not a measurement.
{"formula": "SrAuGa3", "space_group": "I4mm", "property": "plasma frequency and Fermi velocity", "method": {"name": "r²SCAN", "program": "The DFT code and BoltzTraP2 26.3.1", "known_error": "In our tests on 28 metals, its plasma frequencies missed the measured ones by 13% in the median and were mostly too high, most of all in the magnets Fe and FeSn, at 1.7 and 2.6 times the measured."}, "notes": ["BoltzTraP2 interpolated the bands from 180 irreducible k-points. The sums over the Fermi surface are at 300 K, without spin–orbit coupling. The plasma frequency is Drude's, unscreened. All electrons are taken to have one mean free path λ, which isn't calculated. Correlations that make electrons heavier are left out."], "structure": {"cell": {"a": 4.357, "c": 11.109}, "sites": [["Sr", "2a", 0, 0, 0], ["Au", "2a", 0, 0, 0.38], ["Ga", "2a", 0, 0, 0.6118], ["Ga", "4b", 0, 0.5, 0.2472]], "relaxed_in": "r²SCAN", "starting_structure": "a calculated one from the Open Quantum Materials Database"}, "values": {"plasma_frequency_eV": 5.9, "rms_fermi_velocity_1e5_m_per_s": 9.07, "resistivity_times_mean_free_path_1e-16_ohm_m2": 13.2, "lowest_plasma_frequency_eV": 5.36, "highest_plasma_frequency_eV": 6.16, "resistivity_times_mean_free_path_along_best_axis_1e-16_ohm_m2": 11.7, "resistivity_times_mean_free_path_along_worst_axis_1e-16_ohm_m2": 17.5}, "ground_state": {"method": "r²SCAN", "program": "dft", "energy_above_hull_meV_per_atom": 6, "magnetic_order": "none"}, "notes_on_the_results": {"notes": ["The plasma frequency is 6.16 eV in the ab plane and 5.36 along c, with a root mean square of 5.90. On their own k-mesh, these sums have 0.34 states per eV and atom at the Fermi level.", "The resistivity times λ is 11.7 × 10⁻¹⁶ Ω m² in the ab plane and 17.5 along c, with a harmonic mean of 13.2.", "The remaining notes are on the crystal's structure and ground state.", "The crystal lies 6 meV per atom above another structure of this formula, one built by analogy with a form of SrPdGa₃, in space group Cmcm."]}, "run_times": {"this_property": ["r²SCAN single point with band energies, 3 runs (5 atoms, 512 k-points): from 15 s (bands at 89 k-points) to 32 s (bands at 320 k-points) on 4 vCPUs (AMD EPYC), summing to 70 s.", "BoltzTraP2, band interpolation and Boltzmann transport, 2 runs (5 atoms, 3 bands): 8 s (89 irreducible k-points) and 8 s (180 irreducible k-points) on 4 vCPUs (AMD EPYC).", "Together these used 5.7 vCPU-minutes."]}}